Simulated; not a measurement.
{"formula": "Ca2CeN2", "space_group": "R-3m", "property": "Bader charges", "method": {"name": "r²SCAN+rVV10, with Bader's analysis of the density", "program": "our DFT code", "known_error": "In our tests on over 100 crystals, our DFT code's and VASP's mean charges of an element differed by 0.01 e in the median, and by about 0.3 e at most, in perchlorates, where our DFT code's match a calculation with all the electrons."}, "notes": ["A Bader charge is not an oxidation state: in a salt it's usually smaller, and in an alloy it also counts how the atoms share the space.", "Our own script averages the atoms' charges, and gives any maximum of the density on a bond between two like atoms of a non-metal or metalloid to those atoms.", "Electrons between the atoms, as in an electride, count as an atom's unless the density has a maximum there.", "The remaining notes are on the crystal's structure and ground state.", "r²SCAN leaves the 4f electron of trivalent Ce at the Fermi level, which can make an insulator a metal. A partly filled 4f shell has several states in r²SCAN, and a calculation can end in one that is up to 0.1 eV per atom above the lowest.", "r²SCAN+rVV10 can give a metal moments that are too large, or that the real one lacks, and can choose the wrong order."], "caution": "Some of these results are doubtful; see the notes after them.", "values": {"mean_charges_e": {"Ca": null, "Ce": 1.86, "N": -1.87}, "mean_basin_volumes_Å3": {"Ca": 22.0, "Ce": 17.6, "N": 17.8}, "electrons_outside_the_atoms_per_formula_unit": null}, "structure": {"cell": {"a": 3.581, "c": 27.538}, "sites": [["Ca", "6c", 0, 0, 0.2326], ["Ce", "3a", 0, 0, 0], ["N", "6c", 0, 0, 0.3842]], "relaxed_in": "r²SCAN+rVV10", "starting_structure": "a calculated one from the Alexandria database"}, "ground_state": {"method": "r²SCAN+rVV10", "program": "our DFT code", "energy_above_hull_meV_per_atom": 6, "magnetic_order": "ferromagnetic", "kind_of_order_is_decided_in_this_method": false}, "notes_on_the_results": {"notes": ["The density has maxima away from the nuclei, whose 0.23 electrons per formula unit belong to no atom.", "Some are so faint that a small change of the density could remove them. Ca has +1.05 e with them and about +0.94 without, so its charge is not settled.", "The basins leave out 5% of the cell, where the density is under 0.001 electrons per bohr³ or belongs to no atom.", "The remaining notes are on the crystal's structure and ground state.", "The magnetic order is undecided, since the lowest states are too close to rank with confidence."]}, "run_times": {"this_property": ["Our DFT code, r²SCAN+rVV10 single point with Bader charges (5 atoms, 968 k-points, spin-polarised): 7.5 min on 4 vCPUs (Intel Xeon)."]}}